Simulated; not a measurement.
{"formula": "Y3GeN", "space_group": "Cmcm", "property": "electric field gradients and quadrupole couplings", "method": {"name": "r²SCAN", "program": "dft", "known_error": "In our tests on 74 crystals, none a known magnet or with a U, 83 quadrupole couplings lay typically 10% from the measured ones, but small ones can be far off, and in four salts with nearly degenerate d orbitals Fe's Mössbauer splittings were mostly 1.6 to 3 times too large."}, "notes": ["The gradients are for atoms at rest. Vzz is the tensor's principal value of largest size. A coupling is the size of eQVzz/h, for the isotope's tabulated quadrupole moment Q (Stone, IAEA, INDC(NDS)-0833, 2021). A site's number counts its element's sites in the structure's order.", "The gradients are those of the magnetic state, whose order, uneven filling of the orbitals or slight distortion can give a site a gradient or an asymmetry that the structure's symmetry forbids. Where it makes a site's atoms differ, the largest is given. An NQR line leaves out the hyperfine field of that order, which would split it."], "caution": "Some of these results are doubtful; see the notes after them.", "structure": {"cell": {"a": 3.685, "b": 12.264, "c": 9.323}, "sites": [["Y", "4c", 0, 0.056, 0.25], ["Y", "8f", 0, 0.3731, 0.0518], ["Ge", "4c", 0, 0.7461, 0.25], ["N", "4a", 0, 0, 0]], "relaxed_in": "r²SCAN", "starting_structure": "a calculated one from the Alexandria database"}, "values": {"sites": {"Y1": {"Vzz_1e21_V_per_m2": -8.92, "asymmetry": 0.91}, "Y2": {"Vzz_1e21_V_per_m2": 4.85, "asymmetry": 0.05}, "Ge": {"Vzz_1e21_V_per_m2": 6.37, "asymmetry": 0.28, "isotope": "73Ge", "quadrupole_coupling_size_MHz": 30.2, "highest_NQR_line_MHz": 5.0}, "N": {"Vzz_1e21_V_per_m2": 0.78, "asymmetry": 0.87, "Vzz_axis": "along a", "isotope": "14N", "quadrupole_coupling_size_MHz": 0.388, "highest_NQR_line_MHz": 0.375}}}, "ground_state": {"method": "r²SCAN", "program": "dft", "energy_above_hull_meV_per_atom": null, "magnetic_order": "antiferromagnetic"}, "notes_on_the_results": {"notes": ["By Löwdin's projections, N's p orbital along the axis of Vzz holds 1.39 electrons, and the two across it 1.43 each on average. These counts move charge from anions to cations, so they compare only between sites with like neighbours, and to about 0.03 electron. In our tests an imbalance of under 0.2 electron followed the gradient poorly.", "At Y1, Y2 and Ge, a coarser mesh of k-points may change the gradient by up to a quarter, or by 0.04 × 10²¹ V/m² where it is small.", "Where the asymmetry is near 1, Vzz's sign and axis say little.", "The remaining notes are on the crystal's structure and ground state.", "Each spin is spread over several atoms or lies between them. The spin density's absolute value adds up to 1.31 μB per formula unit, and the moments within atomic spheres, without their signs, to 0.31. The state that counts as parallel spins has a net moment of 1.10 μB per formula unit. DFT often gives a metal weak moments that the real one lacks, so this one's may not be real."]}, "run_times": {"this_property": ["r²SCAN single point with electric field gradients (20 atoms, 480 k-points, spin-polarised): 4.1 min on 16 vCPUs (Intel Xeon).", "r²SCAN single point with electric field gradients (20 atoms, 216 k-points, spin-polarised): 6.1 min on 4 vCPUs (Intel Xeon).", "r²SCAN single point (20 atoms, 216 k-points, spin-polarised): 5.2 min on 4 vCPUs (Intel Xeon).", "Together these used 1.9 vCPU-hours."]}}